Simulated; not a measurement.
{"formula": "BaSrCa2Ni", "space_group": "P4/mmm", "property": "electric field gradients and quadrupole couplings", "method": {"name": "r²SCAN", "program": "our DFT code", "known_error": "In our tests on 74 crystals, 83 quadrupole couplings of various elements lay typically 10% from the measured ones, and within 25% four times in five, though small ones can be far off."}, "notes": ["The gradients are for atoms at rest. Vzz is the tensor's principal value of largest size. A coupling is the size of eQVzz/h, for the isotope's tabulated quadrupole moment Q (Stone, IAEA, INDC(NDS)-0833, 2021).", "The gradient at Ni is less sure than the known error says. In our repeats of gradients over 0.3 × 10²¹ V/m² that passed our other checks, our DFT code's and VASP's sizes differed by over a quarter at 17 of 48 sites of Ni and 12 of 44 of Ir, against 4% of all others."], "caution": "Some of these results are doubtful; see the notes after them.", "values": {"sites": {"Ba": {"Vzz_1e21_V_per_m2": -4.62, "asymmetry": 0.0, "Vzz_axis": "along c (towards a neighbouring Ni)", "isotope": "137Ba", "quadrupole_coupling_size_MHz": 26.4, "highest_NQR_line_MHz": 13.2}, "Sr": {"Vzz_1e21_V_per_m2": -1.22, "asymmetry": 0.0, "isotope": "87Sr", "quadrupole_coupling_size_MHz": 8.98, "highest_NQR_line_MHz": 1.5}, "Ca": {"Vzz_1e21_V_per_m2": -3.31, "asymmetry": 0.04, "isotope": "43Ca", "quadrupole_coupling_size_MHz": 3.27, "highest_NQR_line_MHz": 0.7}, "Ni": {"Vzz_1e21_V_per_m2": 1.8, "asymmetry": 0.0, "isotope": "61Ni", "quadrupole_coupling_size_MHz": 7.03, "highest_NQR_line_MHz": 3.52}}}, "structure": {"cell": {"a": 5.772, "c": 6.021}, "sites": [["Ba", "1a", 0, 0, 0], ["Sr", "1c", 0.5, 0.5, 0], ["Ca", "2e", 0, 0.5, 0.5], ["Ni", "1b", 0, 0, 0.5]], "relaxed_in": "r²SCAN", "starting_structure": "a calculated one from the Alexandria database"}, "ground_state": {"method": "r²SCAN", "program": "our DFT code", "energy_above_hull_meV_per_atom": 88, "magnetic_order": "none"}, "notes_on_the_results": {"notes": ["At Sr, Ca and Ni, a coarser mesh of k-points may change the gradient by up to a quarter, or by 0.04 × 10²¹ V/m² where it is small."]}, "run_times": {"this_property": ["Our DFT code, r²SCAN single point with electric field gradients, 2 runs (5 atoms): 36 s (896 k-points) and 54 s (2,016 k-points) on 4 vCPUs (Intel Xeon)."]}}